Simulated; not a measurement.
{"formula": "La3Cu4Si4", "space_group": "Immm", "property": "Bader charges", "method": {"name": "r²SCAN, with Bader's analysis of the density", "program": "our DFT code", "known_error": "In our tests on over 100 crystals, our DFT code's and VASP's mean charges of an element differed by 0.01 e in the median, and by about 0.3 e at most, in perchlorates, where our DFT code's match a calculation with all the electrons."}, "notes": ["Sites are numbered by element in the order of the structure's list, and are given only where an element's atoms differ by 0.05 e or more.", "A Bader charge is not an oxidation state: in a salt it's usually smaller, and in an alloy it also counts how the atoms share the space.", "Our own script averages the atoms' charges, and gives any maximum of the density on a bond between two like atoms of a non-metal or metalloid to those atoms.", "Electrons between the atoms, as in an electride, count as an atom's unless the density has a maximum there."], "values": {"mean_charges_e": {"La": 1.46, "Cu": -0.24, "Si": -0.86}, "charges_of_unlike_sites_e": {"Si1": -0.94, "Si2": -0.78}, "mean_basin_volumes_Å3": {"La": 20.9, "Cu": 15.3, "Si": 21.6}}, "structure": {"cell": {"a": 4.366, "b": 6.711, "c": 14.359}, "sites": [["La", "2a", 0, 0, 0], ["La", "4j", 0.5, 0, 0.3634], ["Cu", "8l", 0, 0.3176, 0.3389], ["Si", "4h", 0, 0.1775, 0.5], ["Si", "4i", 0, 0, 0.2145]], "relaxed_in": "r²SCAN", "starting_structure": "a guess, made by putting other elements into a known structure and scaling its cell"}, "ground_state": {"method": "r²SCAN", "program": "our DFT code", "energy_above_hull_meV_per_atom": 93, "magnetic_order": "none"}, "notes_on_the_results": {"notes": ["The remaining notes are on the crystal's structure and ground state.", "The crystal lies 93 meV per atom above another structure of this formula, one from Alexandria in space group Immm too but with its atoms arranged differently."]}, "run_times": {"this_property": ["Our DFT code, r²SCAN single point with Bader charges (11 atoms, 432 k-points): 35 s on 4 vCPUs (Intel Xeon)."]}}